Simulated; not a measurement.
{"formula": "RbBiBe2F8", "space_group": "R32", "property": "spin–orbit splittings at the band edges", "method": {"name": "r²SCAN with spin–orbit coupling", "program": "dft", "known_error": "In our tests on 11 semiconductors with no atom heavier than tellurium, r²SCAN's split-off energies were typically 5% under the measured ones (in Carrier and Wei, arXiv:cond-mat/0403409), while its gaps are usually too narrow, and its spin splittings have had only one test against measurement (Sakano et al., arXiv:1205.3005)."}, "notes": ["The bands, and so the gap, were made self-consistent with spin–orbit coupling, with no atom moved.", "Coordinates of k are in the reciprocal axes of the conventional cell.", "The remaining notes are on the crystal's structure and ground state.", "Without spin–orbit coupling, the gap in r²SCAN of a compound of Pb, Bi or Po can be far wider than the real one, as it is in PbTe and Bi₂Te₃.", "With spin–orbit coupling a gap in r²SCAN is usually too narrow, so it needn't be nearer the real one than the gap without."], "structure": {"cell": {"a": 4.959, "c": 25.081}, "sites": [["Rb", "3a", 0, 0, 0], ["Bi", "3b", 0, 0, 0.5], ["Be", "6c", 0, 0, 0.2478], ["F", "6c", 0, 0, 0.3065], ["F", "18f", -0.0064, 0.2901, 0.2232]], "relaxed_in": "r²SCAN", "starting_structure": "a calculated one from the Alexandria database"}, "values": {"r²SCAN_gap_without_the_coupling_eV": 5.95, "r²SCAN_gap_with_the_coupling_eV": 4.89, "valence_top_at": "zone-boundary point k = (0.5, 0, 0.5)", "conduction_bottom_at": "near k = (0, 0.44, 0.22)", "valence_spin_splitting_meV": 0, "valence_spin_splitting_coefficient_α_eV_Å": "under 0.05", "conduction_spin_splitting_meV": 15, "conduction_spin_splitting_coefficient_α_eV_Å": 0.06}, "ground_state": {"method": "r²SCAN", "program": "dft", "energy_above_hull_meV_per_atom": 57, "magnetic_order": "none"}, "notes_on_the_results": {"notes": ["Without the coupling, the conduction edge at the zone-boundary point k = (0.5, 0, 0.5) has three levels within 1.65 eV. With it, the second pair of levels there lies 1.92 eV higher than the first, and the third 3.03 eV higher. The closest fit to one threefold level has a split-off energy of 2.20 eV. That doesn't count as a value, since levels so far apart may be unrelated, and fit by chance.", "Without the coupling, the valence edge isn't a threefold level that lies clear of the other bands, so it gets no split-off energy.", "Spins at the valence edge: the band's two branches lie within 1 meV of each other. Near the zone-boundary point k = (0.5, 0, 0.5) they have no splitting that is linear in k, or one with a coefficient under 0.05 eV Å. The fit gives about 0.014, which is too small to be resolved here.", "Spins at the conduction edge: the band's two branches lie 15 meV apart. The edge lies 0.198 Å⁻¹ from the zone-boundary point k = (0.5, 0, 0.5), where time reversal makes them meet, and 4.6 meV lower than the band there. Near that point they part by 2αk, with a linear coefficient α of 0.06 eV Å roughly along [2 1 0], under 0.05 along [2 1 −1], and next to nothing at right angles to both. The spins keep mostly to one axis, along [0 0 1]. Their component along it makes up 100% of their squared length, with each direction of k weighted by its splitting squared. But the spin–orbit field that splits the branches keeps less to one axis than the spins do, since they follow it more fully along some axes than along others. The field's share, which is the largest α² over the sum of α² along α's three principal axes, is 84%, and counts as the overall share. Rashba's pattern makes up 32% of the spins' squared length, with the same weights."]}, "run_times": {"this_property": ["r²SCAN+SOC single point with band energies (12 atoms, 50 k-points, with a search for the band edges over many further k-points): 30 s on 16 vCPUs (Intel Xeon)."]}}